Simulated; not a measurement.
{"formula": "C6H11N3", "space_group": "C2/c", "property": "point defect", "of": {"defect": "P on N's site", "site": ["N", "8f", 0.0951, 0.067, 0.0851]}, "method": {"name": "HSE06 supercell at one k-point, with the atoms held where r²SCAN+rVV10 left them after a search in PBEsol, and corrected for its size", "program": "VASP 6.6.1, with our DFT code for the band gap and the permittivities, and pydefect 0.10.1 for the correction"}, "notes": ["Charges from +2 to −2 were calculated, in a supercell of 160 atoms whose images lie 10.0 Å apart. There, at one mean-value k-point, away from Γ, VASP relaxed 18 defect structures with PBEsol, and then, with r²SCAN+rVV10, the best at each charge that the defect held. A relaxation stops, often at its first step in the second functional, once it is predicted to gain under 4 meV more in the first or 8 meV in the second, and that gain is counted. One that runs out of steps may have up to 50 meV left. The size correction (after Kumagai and Oba) uses a static permittivity of 2.9 to 3.5 by axis. Of three sites it is on the one that is lowest at a charge of 0, by 0.21 and 0.71 eV in PBEsol. Its other charges were started only there, and on another site its levels may differ.", "An electron that might trap itself beside it wasn't sought. Only the nearest neighbours are listed, so longer bonds may be left out.", "The remaining notes are on the crystal's structure and ground state.", "In a crystal of molecules, the gap in r²SCAN+rVV10 was typically 35 to 45% narrower than by G₀W₀ in our tests."], "caution": "Some of these results are doubtful; see the notes after them.", "values": {"host_band_gap_eV": 5.37, "stable_charges": null, "transition_levels": [{"charges": "0/-1", "above_valence_band_eV": null, "below_conduction_band_eV": null}]}, "structure": {"cell": {"a": 18.629, "b": 7.373, "c": 9.602, "beta": 101.21}, "sites": [["C", "8f", 0.049, 0.2235, 0.0972], ["C", "8f", 0.0766, 0.3555, -0.0039], ["C", "8f", 0.1001, 0.0807, 0.6864], ["C", "8f", 0.1586, 0.1373, 0.0509], ["C", "8f", 0.1558, 0.2173, 0.6544], ["C", "8f", 0.2286, 0.1232, 0.6586], ["H", "8f", 0.0089, 0.1883, 0.4318], ["H", "8f", 0.0447, 0.3409, 0.8872], ["H", "8f", 0.0459, 0.1421, 0.6764], ["H", "8f", 0.0605, 0.2759, 0.207], ["H", "8f", 0.072, 0.4965, 0.0274], ["H", "8f", 0.1162, 0.0299, 0.7958], ["H", "8f", 0.137, 0.2745, 0.5484], ["H", "8f", 0.1619, 0.3268, 0.7321], ["H", "8f", 0.2321, 0.2841, 0.3751], ["H", "8f", 0.2481, 0.4186, 0.2321], ["H", "8f", 0.2653, 0.0922, 0.0396], ["N", "8f", 0.0951, 0.067, 0.0851], ["N", "8f", 0.1529, 0.3031, 0.002], ["N", "8f", 0.2185, 0.0318, 0.0621]], "relaxed_in": "r²SCAN+rVV10", "starting_structure": "a measured one from the Crystallography Open Database"}, "ground_state": {"method": "r²SCAN+rVV10", "program": "our DFT code", "energy_above_hull_meV_per_atom": 141, "magnetic_order": "none"}, "notes_on_the_results": {"notes": ["VASP then ran HSE06 on three of the defect's structures and on the perfect cell, with the atoms held. Those are the states that were stable in r²SCAN or might become so, and the hybrid hasn't tested any other charge. The valence-band top is the perfect cell's highest level, moved by r²SCAN's step from its k-point to the true top, and the gap of 5.4 eV is HSE06's by our DFT code.", "The study in r²SCAN has these doubts. At a charge of −1, but for the move of the conduction-band bottom to HSE06's, electrons are bound hardly more deeply than in the perfect crystal, if at all, and may lie on the host. So that charge isn't counted. Whether a charge more negative than 0 is stable isn't known, since that turns on an energy that this method can't give. The hybrid ran only on its structures, so a level beside a charge of −1 isn't settled here either.", "As the Fermi level rises through the gap, the defect's charge seems to go from 0 to −1. (0/−1) isn't settled, and came out 5.08 eV above the valence-band top and 0.29 eV below the conduction-band bottom. No positive state was found to be stable in the gap.", "Counting from the valence-band top, the study from r²SCAN+rVV10's energies, in the same gap, has (0/−1) at 4.89 eV. Not all of that study's levels are settled.", "At a charge of 0, it has 3 C at 1.83 Å, where N had 3 C at 1.39 to 1.46 Å, and lies 0.6 Å off the site, and 3 H atoms have moved 0.6 to 0.7 Å away from the defect's site. At a charge of −1, with one unpaired electron and 55% of the atoms' spin on one C, it has 3 C at 1.78 to 1.86 Å, where N had 3 C at 1.39 to 1.46 Å, and lies 0.9 Å off the site, and 3 H atoms have moved 0.9 to 1.0 Å off their sites.", "HSE06 often makes so wide a gap too narrow, by a few tenths of an eV or, in the widest, by over 2 eV, so levels may lie further from one edge or both than is given, and one just inside the true gap may be missed.", "The remaining notes are on the crystal's structure and ground state.", "Its volume ends 6% smaller than in the measured structure from which it began. The calculation leaves out thermal and zero-point expansion."], "on_the_method": {"known_error": "This sort of defect wasn't checked systematically, but donors' levels deeper than 0.1 eV were 0.3 eV from measured ones on average, and anion vacancies' 0.5 eV."}}, "run_times": {"this_property": ["Our DFT code, r²SCAN single point, 2 runs (80 atoms): 8 s (15 k-points) and 40 s (72 k-points) on 16 vCPUs (Intel Xeon).", "Our DFT code, r²SCAN single point with band energies, 3 runs (80 atoms): from 11 s (15 k-points, bands at 16 k-points) to 25 s (15 k-points, bands at 51 k-points) on 16 vCPUs, summing to 54 s.", "Our DFT code, HSE06 single point with band energies (80 atoms, 9 k-points, bands at 2 k-points): 4.7 min on 16 vCPUs (Intel Xeon).", "Our DFT code, r²SCAN DFPT Γ-point phonons, permittivity and Born charges with their ground state (80 atoms, 15 k-points, further k-points of its own for the field's response): 3.6 min on 16 vCPUs (Intel Xeon).", "pydefect, finite-size charge corrections, 20 runs: 2 to 3 s each on 4 vCPUs, summing to 44 s.", "Its runs, timed or not, include those on the perfect crystal, and the semilocal search for the defect's structures."]}}